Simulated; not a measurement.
{"formula": "Cs2RuCl2F4", "space_group": "Fmmm", "property": "altermagnetism and spin splitting", "method": {"name": "r²SCAN", "program": "dft", "known_error": "Its classing of a given order agreed with a second analysis for all 137 antiferromagnets in our tests, so it is as sure as the calculated order and structure."}, "notes": ["These values belong to the calculated collinear order, which may well not be the real one, and another order would have others.", "In the calculated order, spins are opposed in all of the Ru–Ru pairs at 6.40 Å and in none at 6.67 Å. The real crystal's pattern can be another.", "The remaining notes are on the crystal's structure and ground state.", "r²SCAN can choose the wrong magnetic order, or give one to a crystal that really has none."], "caution": "The crystal's structure or ground state is in some doubt; see the notes after the results.", "values": {"is_altermagnet": false, "largest_spin_moment_within_a_sphere_μB": 1.15}, "structure": {"cell": {"a": 8.482, "b": 9.594, "c": 10.293}, "sites": [["Cs", "8f", 0.25, 0.25, 0.25], ["Ru", "4a", 0, 0, 0], ["Cl", "8g", 0.2761, 0, 0], ["F", "8h", 0, 0.1973, 0], ["F", "8i", 0, 0, 0.1904]], "relaxed_in": "r²SCAN", "starting_structure": "a calculated one from the Alexandria database"}, "ground_state": {"method": "r²SCAN", "program": "dft", "energy_above_hull_meV_per_atom": 9, "magnetic_order": "antiferromagnetic"}, "notes_on_the_results": {"notes": ["It isn't an altermagnet, since a translation takes one spin's atoms to the other's, which makes the two spins' bands the same at every k-point. None of the orders that were searched is one.", "The remaining notes are on the crystal's structure and ground state.", "The crystal's relaxation began in space group I4/mmm with 9 atoms in the primitive cell, and didn't keep that symmetry.", "Without a U, the gap in r²SCAN of a compound with moments on an open d shell can be several times too narrow.", "The ground state leaves out spin–orbit coupling, which is strong on Ru, and can change or remove the moments, and with them the order and any gap."]}}